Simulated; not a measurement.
{"formula": "Ca3TeO6", "space_group": "P2_1/c", "property": "doping limits", "method": {"name": "r²SCAN supercells of the charged native defects, at one k-point, corrected for their size, and set against HSE06's band edges", "program": "VASP 6.6.1, with our DFT code for the band edges and the permittivity, and pydefect 0.10.1 for the correction", "known_error": "Where two crystals' limits differed by 0.75 eV or more, the one with the lower value had reached the higher measured carrier density in 26 of 26 p-type pairs, mostly against three oxides, and 36 of 47 n-type ones, and in wide gaps the limits can be too hopeful by 0.7 eV or more."}, "notes": ["The limits are from vacancies of Ca, Te and O; the vacancy of a whole TeO₆ ion; interstitial Ca, Te and O; the antisites O on Ca, O on Te, Ca on O, Te on O, Te on Ca and Ca on Te. Net charges are in brackets, with any spin. With its electrons paired, each is taken at its usual charges, or, if it has none, at growing charges of both signs, up to one that is too great for it, and beyond 4 only as far as its ions' full charges lead. Unpaired electrons are tried where one of those states has a level for them. A listed state needn't be the defect's stable one anywhere in the gap, and at a high charge may include carriers that the host traps beside it. No molecular ion was calculated as an interstitial. The supercell has 80 atoms, and its images lie 11.1 Å apart. There, at one mean-value k-point, away from Γ, VASP relaxed 148 defect structures with PBEsol, and then, with r²SCAN, each defect's best at each charge that it held. A relaxation stops, often at its first step in the second functional, once it is predicted to gain under 4 meV more in the first or 8 meV in the second, and that gain is counted. One that runs out of steps may have up to 50 meV left. The size correction (after Kumagai and Oba) uses a static permittivity of 11.5 to 17.8 by axis.", "A limit is the Fermi level at which the first of these native defects costs nothing, and says nothing of whether a dopant dissolves or is shallow.", "The remaining notes are on the crystal's structure and ground state.", "The gap in r²SCAN is typically 20 to 30% too narrow, by our tests."], "caution": "Some of these results are doubtful; see the notes after them.", "values": {"host_band_gap_eV": 5.45, "p_type_limit_above_valence_band_eV": 1.0, "n_type_limit_below_conduction_band_eV": 1.45, "growth_for_these_limits": "the best for each doping"}, "structure": {"cell": {"a": 5.566, "b": 5.812, "c": 9.742, "beta": 124.55}, "sites": [["Ca", "2a", 0, 0, 0], ["Ca", "4e", 0.2288, 0.0549, 0.745], ["Te", "2d", 0.5, 0, 0.5], ["O", "4e", 0.1689, 0.1784, 0.4505], ["O", "4e", 0.26, 0.7258, 0.43], ["O", "4e", 0.3885, 0.0542, 0.2752]], "relaxed_in": "r²SCAN", "starting_structure": "a calculated one from the Materials Project"}, "ground_state": {"method": "r²SCAN", "program": "our DFT code", "energy_above_hull_meV_per_atom": 0, "magnetic_order": "none"}, "notes_on_the_results": {"notes": ["Aligned by the mean electrostatic potential, HSE06's valence-band top lies 0.82 eV below r²SCAN's, and its conduction-band bottom 0.32 eV above r²SCAN's, whose gap is 4.31 eV with the supercell's settings. These values leave out spin–orbit coupling, which hardly changes the ground state's gap. The chemical potentials are bounded by the crystal's competing phases, calculated in our DFT code with r²SCAN at 0 K, and by O₂ at 1000 K and 1 bar, with free energies from CODATA and the NIST-JANAF tables. Any lower form of its own formula is ignored.", "p-type limit: 1.00 eV, counted from the valence-band top into the gap. With the Fermi level there, the O vacancy (2+) costs nothing. This is in the growth that favours p-type doping most, with chemical potentials, counted from the elements at 0 K, of −5.34 eV for Ca, −3.56 eV for Te and −1.10 eV for O, in equilibrium with O₂ gas at 1000 K and 1 bar and solid CaO from the Materials Project.", "In that growth, with the Fermi level at the valence-band top, the formation energies, in the order in which the donors would pin it, are −2.00 eV for the O vacancy (2+), −3.76 eV for Te on Ca (4+), −1.67 eV for Te on Ca (3+, spin 1/2), −1.65 eV for Ca on O (4+), −1.36 eV for the TeO₆ vacancy (5+, spin 1/2), −0.19 eV for Te on Ca (2+), 0.06 eV for interstitial Ca (2+), 0.20 eV for interstitial Te (6+), 0.49 eV for interstitial Te (4+), 0.42 eV for Ca on O (3+, spin 1/2), 0.89 eV for Te on O (5+, spin 1/2), 1.05 eV for interstitial Te (5+, spin 1/2), 1.58 eV for Te on O (4+), 0.50 eV for the O vacancy (+, spin 1/2), 2.92 eV for interstitial Te (3+, spin 1/2), 3.56 eV for Te on O (3+, spin 1/2), 2.55 eV for Ca on O (2+), 4.46 eV for O on Ca (2+), 5.49 eV for Te on O (2+), 3.52 eV for Te on Ca (+, spin 1/2), 4.10 eV for interstitial Ca (+, spin 1/2), 4.90 eV for O on Ca (+, spin 1/2) and 7.74 eV for Te on O (+, spin 1/2). Where a defect costs more at a greater charge, by these energies it never takes that charge with the Fermi level in the gap. For the TeO₆ vacancy (6+) and Te on O (6+) there is only a rough estimate from PBEsol, by which each would pin the Fermi level later. Around the O vacancy (2+), one O atom nearby moves 1.5 Å, to lie between two empty sites, and then has 1 Te at 1.89 Å and 3 Ca at 2.45 to 2.54 Å.", "n-type limit: 1.45 eV, counted from the conduction-band bottom into the gap. With the Fermi level there, the Ca vacancy (2−) costs nothing. This is in the growth that favours n-type doping most, with chemical potentials, counted from the elements at 0 K, of −4.15 eV for Ca, 0.00 eV for Te and −2.29 eV for O, in equilibrium with elemental Te and solid CaO from the Materials Project.", "In that growth, with the Fermi level at the conduction-band bottom, the formation energies, in the order in which the acceptors would pin it, are −2.90 eV for the Ca vacancy (2−), −2.47 eV for Ca on Te (4−), −1.36 eV for O on Ca (4−), −1.76 eV for the Te vacancy (6−), −0.26 eV for interstitial O (2−), −0.17 eV for interstitial O (3−, spin 1/2), −0.08 eV for the Te vacancy (5−, spin 1/2), 0.02 eV for O on Ca (3−, spin 1/2), 0.05 eV for Ca on Te (3−, spin 1/2), 0.93 eV for O on Te (6−), 0.98 eV for O on Ca (2−), 2.59 eV for O on Te (5−, spin 1/2), 4.94 eV for O on Te (4−), 3.14 eV for Te on O (2−), 2.03 eV for interstitial O (−, spin 1/2), 6.15 eV for O on Te (3−, spin 1/2), 4.65 eV for Ca on O (2−), 4.28 eV for O on Ca (−, spin 1/2), 8.64 eV for O on Te (2−, spin 1), 4.68 eV for Te on O (−, spin 1/2) and 11.67 eV for O on Te (−, spin 1/2). Where a defect costs more at a greater charge, by these energies it never takes that charge with the Fermi level in the gap. For Ca on O (4−), Te on O (4−) and Te on O (5−) there is only a rough estimate from PBEsol, by which each would pin the Fermi level later. Around the Ca vacancy (2−), its 6 nearest O (at first 2.26 to 2.32 Å away) move about 0.05 Å outwards.", "HSE06 often falls short in a gap this wide. DD-RSH-CAM, a hybrid whose exact exchange follows the crystal's screening in r²SCAN, puts the band edges 7.3 eV apart, by our DFT code and without spin–orbit coupling. In oxides that is often 0.5 eV or more too wide. With its edges in place of HSE06's, the same defects would give a p-type limit of 2.25 eV and an n-type limit of 2.02 eV. In our tests on four oxides and nitrides, published n-type limits lay within about 0.2 eV of DD-RSH-CAM's, and three p-type ones between the two hybrids'.", "O on Ca (4+), O on Ca (3+), O on Te (2+), O on Te (+), Te on O (8+) and Te on O (7+) are left out, since each doesn't hold that charge here, and takes electrons from the valence band or from distant atoms. O on Te (8−), O on Te (7−), Ca on O (−) and Te on O (3−) are left out, since each doesn't hold that charge here, and gives electrons to the conduction band or to distant atoms. Whether a defect holds a charge was tested only in PBEsol or r²SCAN, so a state that is left out might be held with the Fermi level between r²SCAN's band edge and HSE06's. One of the runs for each of O on Ca (4−), O on Te (4−), O on Te (6−), O on Te (8−) and Te on O (2−) gave no usable energy, so a cheaper form may have been missed.", "Another form of this crystal is 2 meV per atom lower, so this one may be unstable to a distortion that this supercell can't hold."]}, "run_times": {"this_property": ["Our DFT code, r²SCAN single point (20 atoms, 36 k-points): 16 s on 4 vCPUs (AMD EPYC).", "Our DFT code, HSE06 single point with band energies (20 atoms, 24 k-points, bands at 5 k-points): 96 s on 16 vCPUs (AMD EPYC).", "Our DFT code, r²SCAN single point with band energies (20 atoms, 72 k-points, bands at 4 k-points): 18 s on 4 vCPUs (AMD EPYC).", "Our DFT code, r²SCAN DFPT Γ-point phonons, permittivity and Born charges with their ground state (20 atoms, 36 k-points, further k-points of its own for the field's response): 42 s on 16 vCPUs (AMD EPYC).", "pydefect, finite-size charge corrections, 192 runs: 2 to 4 s each on 4 vCPUs, summing to 8.4 min.", "Our DFT code, r²SCAN DFPT permittivity and Born charges with their ground state (20 atoms, 36 k-points, further k-points of its own for the field's response): 10 s on 16 vCPUs (AMD EPYC).", "Our DFT code, RPA@r²SCAN dielectric matrix at one q-point with its ground state (20 atoms, 2 k-points, 1,083 empty bands, 150 eV screening cutoff): 22 s on 16 vCPUs (AMD EPYC).", "Our DFT code, DD-RSH-CAM single point (20 atoms, 24 k-points): 63 s on 16 vCPUs (AMD EPYC).", "Our DFT code, DD-RSH-CAM's screened stand-in single point with band energies (20 atoms, 24 k-points, bands at 5 k-points): 2.1 min on 16 vCPUs (AMD EPYC).", "Its runs, timed or not, include those on the perfect crystal, and any on an element, but not those behind its hull of competing phases."]}}